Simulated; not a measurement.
{"formula": "Fe2Al", "space_group": "Pnma", "property": "magnetic ground state among collinear orders", "method": {"name": "r²SCAN", "program": "dft", "known_error": "On metals of V to Ni other than oxides and halides in our tests, it told rightly whether a magnet has a net moment or is an antiferromagnet in 82 of 96, made strong magnets' net moments 14% too large on average, and gave moments to 13 of 22 that have no magnetic order. Its competing phases and elements may have used one too. Put on one zero, their energies agreed within 0.13 meV per atom in nine of ten, but about one magnetic run in fifty ended in another state."}, "notes": ["The moments are spins alone, and a site's is that within a sphere whose radius is about 0.4 of its atom's shortest bond.", "A label such as Fe1 counts that element's sites, in the structure's order.", "Moments that are too large can reverse the polarisation's sign, as they do in iron.", "r²SCAN puts the magnetic metals Cr, Fe and Co too low in energy beside many of their compounds, so one that has been made can seem unstable, most of all where that element is among its competing phases.", "In our tests r²SCAN made most magnetic metals' net moments too large, a few by over half. A weak moment can be several times too large, and even a large one may not be real."], "caution": "Some of these results are doubtful; see the notes after them.", "structure": {"cell": {"a": 5.07, "b": 3.962, "c": 7.414}, "sites": [["Fe", "4c", 0.0516, 0.25, 0.2345], ["Fe", "4c", 0.1643, 0.25, 0.9026], ["Al", "4c", 0.1697, 0.25, 0.5732]], "relaxed_in": "r²SCAN", "starting_structure": "a calculated one from the Alexandria database"}, "values": {"magnetic_order": "ferromagnetic", "kind_of_order_is_decided_in_this_method": true, "net_moment_μB_per_formula_unit": 4.88, "magnetisation_T": 1.53, "site_moments_μB": {"Fe1": 2.71, "Fe2": 2.47, "Al": -0.09}, "spin_polarisation_at_fermi_level_percent": -32, "list_of_orders": [{"order": "parallel spins", "energy_meV_per_magnetic_atom": 0}, {"order": "spins opposed in half of the Fe1–Fe2 pairs at 2.48 Å, none at 2.53 Å, none of the Fe1–Fe1 pairs at 2.54 Å and none of the Fe2–Fe2 pairs at 3.39 Å", "energy_meV_per_magnetic_atom": 127}, {"order": "spins opposed in none of the Fe1–Fe2 pairs at 2.48 Å, all at 2.53 Å, none of the Fe1–Fe1 pairs at 2.54 Å and none of the Fe2–Fe2 pairs at 3.39 Å", "energy_meV_per_magnetic_atom": 132}, {"order": "spins opposed in all of the Fe1–Fe2 pairs at 2.48 Å, none at 2.53 Å, none of the Fe1–Fe1 pairs at 2.54 Å and none of the Fe2–Fe2 pairs at 3.39 Å", "energy_meV_per_magnetic_atom": 296}]}, "ground_state": {"method": "r²SCAN", "program": "dft", "energy_above_hull_meV_per_atom": 36}, "notes_on_the_results": {"notes": ["By their coarse meshes of k-points, the list's energies can be several meV off.", "The polarisation is averaged over about 0.1 eV, and is negative since it favours the minority spin.", "The crystal lies 36 meV per atom above another structure of this formula, one from Alexandria in space group P-3m1.", "This is the lowest state found from 18 collinear starts. The list's distances and energies, per Fe, are from rougher runs with fewer k-points, on the structure relaxed from parallel spins. With the two compared states relaxed and with the full k-points, the best other state lies 101 meV per Fe higher. The list leaves out further states, from +165 up."]}}